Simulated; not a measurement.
{"formula": "Rh7Te", "space_group": "Fm-3m", "property": "relaxed structure and formation energy", "method": {"name": "r²SCAN", "program": "dft", "known_error": "On alloys and other crystals with few anions or none in our tests, it missed measured formation enthalpies by 0.05 eV per atom and volumes by 1.5% on average. Its competing phases and elements may have used any of our builds. Put on one zero, their energies agreed within 0.13 meV per atom in nine of ten, but about one magnetic run in fifty ended in another state."}, "notes": ["A learned potential took the relaxation's first steps, and DFT finished it. No distortion of lower symmetry was looked for, except any that an order of spins or orbitals brings, so the crystal may be unstable against one.", "The values with spin–orbit coupling rest on a further run, with no atom moved. All the others leave it out.", "The hull is built from a list of measured and predicted phases of these elements, in the same method. Most of those were relaxed by a learned potential and then loosely by DFT, which in a few left the potential's cell as it was.", "In our tests the cohesive energies of 22 transition metals missed by 0.4 eV per atom on average, and a compound carries its elements' errors in proportion.", "The states at the Fermi level are averaged over about 0.1 eV.", "A label such as Rh1 counts that element's sites, in the structure's order.", "The formation energy is relative to fcc Rh and trigonal Te.", "Our list of phases has no other structure of this formula, so none was compared."], "structure": {"cell": {"a": 7.734}, "sites": [["Rh", "4a", 0, 0, 0], ["Rh", "24d", 0, 0.25, 0.25], ["Te", "4b", 0.5, 0.5, 0.5]], "relaxed_in": "r²SCAN", "before_relaxation": {"source": "a calculated one from the Alexandria database", "space_group": "Fm-3m", "cell": {"a": 7.812}, "sites": [["Rh", "4a", 0, 0, 0], ["Rh", "24d", 0, 0.25, 0.25], ["Te", "4b", 0.5, 0.5, 0.5]]}}, "values": {"formation_energy_eV_per_atom": -0.013, "energy_above_hull_meV_per_atom": 87, "cohesive_energy_eV_per_atom": 5.06, "band_gap_eV": 0.0, "states_at_fermi_level_per_eV_per_atom": 0.94, "unenhanced_sommerfeld_coefficient_mJ_per_K2_per_mol_of_atoms": 2.22, "density_g_per_cm3": 12.18, "volume_Å3_per_atom": 14.45, "magnetic_order": "none", "formation_energy_with_spin_orbit_eV_per_atom": -0.005, "band_gap_with_spin_orbit_eV": 0.0, "states_at_fermi_level_with_spin_orbit_per_eV_per_atom": 0.96, "dimensions_of_bonding": 3, "is_polar": false, "nearest_neighbours_Å": {"Rh–Rh": 2.73, "Rh–Te": 2.73}, "neighbours": {"Rh1": "12 Rh at 2.73 Å [cuboctahedron]", "Rh2": "10 Rh at 2.73 Å and 2 Te at 2.73 Å", "Te": "12 Rh at 2.73 Å [TeRh₁₂ cuboctahedron]"}, "lowest_mixture_of_other_formulas": [{"formula": "Rh", "share_of_atoms": 0.75}, {"formula": "RhTe", "space_group": "P2_1/c", "share_of_atoms": 0.25, "formation_energy_eV_per_atom": -0.397, "structure_is_by_analogy": true}], "energy_above_that_mixture_meV_per_atom": 87}, "notes_on_the_results": {"notes": ["No lower state came from starting with parallel or opposed spins."]}, "run_times": {"relaxation_and_ground_state": ["The learned potential PET-MAD, first guess at the structure, which DFT may not use (8 atoms): 15 s on 4 vCPUs (Intel Xeon).", "r²SCAN single point, 12 runs (8 atoms): from 6 s (7×7×7 k-mesh, light settings) to 15 s (7×7×7 k-mesh, spin-polarised, light settings) on 4 vCPUs, summing to 1.8 min.", "r²SCAN single point, 3 runs (16 atoms, spin-polarised, light settings): from 7 s (256 k-points) to 29 s (216 k-points) on 16 vCPUs, summing to 50 s.", "r²SCAN relaxation (8 atoms, 7×7×7 k-mesh, 5 steps): 7 s on 4 vCPUs (AMD EPYC).", "r²SCAN single point with band energies (8 atoms, 7×7×7 k-mesh, bands at 72 k-points): 13 s on 4 vCPUs (Intel Xeon).", "r²SCAN single point with density of states (8 atoms, 6×6×6 k-mesh, 12×12×12 k-mesh for the density of states): 9 s on 4 vCPUs (AMD EPYC).", "r²SCAN+SOC single point with density of states (8 atoms, 6×6×6 k-mesh, 12×12×12 k-mesh for the density of states): 24 s on 16 vCPUs (AMD EPYC).", "Together these used 30 vCPU-minutes."]}}